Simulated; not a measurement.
{"material": "amorphous SiO₂/largely crystalline HfO₂ with an oxide layer of 50% B and 50% Ba, at 10.9×10¹⁴ cations/cm²", "family": "thinner and thicker dipole layers between amorphous silica and largely crystalline hafnia", "design": {"dopant": "B", "codopant": "Ba", "share": 50, "cations": 12}, "added_cations_1e14_per_cm2": {"B": 5.44, "Ba": 5.44}, "method": "Learned potentials made this structure. NEP89 quenched the two films, and PET-MAD relaxed them, and then, with every mass set to 25 u, melted the middle of the stack at 5000 K, held it at 3200 K for 4.5 ps, cooled it to 1400 K in 9 ps and then to 100 K, and relaxed it. r²SCAN at 500 eV (PAW, Γ point, dipole correction) then relaxed it for up to 12 steps, towards 0.12 eV/Å. Atoms tagged 0 stayed where the potentials put them, and those tagged 2 moved as one body. The undoped stacks' and crystalline oxides' values were calculated beforehand in the DFT code, with the same PAW files. A threshold shift is the vacuum step of a blank, which is the same stack with a layer of HfO₂, less this stack's. The blank's layer has as many cations as this one. What HSE06 adds to the blank is taken from a blank with eight. No cell was tested for whether bonds still join the silica to the hafnia.", "check_against_measurements": "At this dose the method failed its check. With La, Al and Y, mean shifts from the blank were 0.37 V off, where predicting no shift gives 0.29, though the three came out in the measured order. From the stack with no layer, which wasn't the check's zero, they were 0.20 V off. The measured values were interpolated or scaled from other doses, and the other elements and quantities are unchecked at this one. No measured shift was compared for B. No measured shift was compared for Ba.", "limits": "There is no silicon channel, gate metal or fixed charge, and the layer was put at the interface by hand. The potentials have no explicit long-range electrostatics. PET-MAD's energies favour large dipoles more than r²SCAN's do, so it probably exaggerates differences between layers. The slab's free faces can set its gap. The melt's height is fixed by an assumed volume for each oxide, which the added thickness mostly repeats.", "note": "This is one small glass. Its step scatters from glass to glass by 0.6 to 1.2 V, depending on the layer, so only the mean of many is a prediction. A state's shares are as the DFT code divides it among the atoms, and another division would give other shares.", "zero_of_the_shifts": "The blank only adds HfO₂ to HfO₂, which should shift nothing, yet its vacuum step lies 0.41 ± 0.05 V from that of the stack with no layer, for an unknown cause. So the zero of these shifts is unsure by about that much, and those from the blank were mostly more negative than the measured ones.", "threshold_shift_of_all_cells_V": {"mean": -1.171, "standard_error": 0.091, "cells": 126, "mean_from_the_stack_with_no_layer": -0.758}, "r2SCAN": {"vacuum_step_hafnia_less_silica_eV": -1.829, "slab_gap_eV": 2.596, "highest_filled_state_shares": {"O": 0.93, "Si": 0.07, "Hf": 0.0, "B": 0.0, "Ba": 0.0}, "lowest_empty_state_shares": {"O": 0.5, "Si": 0.01, "Hf": 0.38, "B": 0.02, "Ba": 0.1}, "threshold_shift_V": 1.129, "largest_force_left_eV_per_angstrom": 0.508, "dopants": {"B": {"effective_coordination_number": 2.91, "oxygen_bond_angstrom": 1.365, "share_of_its_oxygens_on_Si": 0.5, "share_of_its_oxygens_on_Hf": 0.25}, "Ba": {"effective_coordination_number": 5.85, "oxygen_bond_angstrom": 2.719, "share_of_its_oxygens_on_Si": 0.44, "share_of_its_oxygens_on_Hf": 0.41}}, "Si_O_Si_bridges": 43, "oxygens_on_one_Si": 11, "O_O_bonds": 0}, "structure_from_the_learned_potentials": {"cell_angstrom": [10.5, 10.5, 31.0], "elements": "O O O O O O Si Si O Si Si O Si Si O O O Si O O O O O Si O Si O O O O O O Si O O Si Si Si O Si O O O O Si O O O Si O O Si Si Si O Si O O O Si O Si O O O Si O O O Si O O O Hf O Hf O O Hf O O O O O Hf Hf O O O O O O Hf O Hf O O O O Hf O O O O O O Hf Hf Hf Hf O O Hf O O O Hf Hf O O O Hf O O O Hf Hf Hf O Hf O O O Hf Hf O O Hf O O O O O Hf O O O O O B B Ba Ba O B O B O B O O Ba O O O O Ba B Ba Ba O", "tags": "010010110101110000001111100001100101110110010101000011100010001111111111211221122212122212112112111122211112121122222122212122222121121112112111111111111111111111111111111", "positions_angstrom": [[6.141, 8.973, 7.654], [9.633, 3.615, 16.061], [9.391, 1.949, 9.414], [10.166, 5.298, 6.608], [0.879, 7.754, 10.24], [6.963, 2.756, 8.766], [8.369, 3.2, 9.511], [0.604, 1.543, 13.524], [1.742, 6.793, 5.836], [4.309, 8.652, 10.937], [8.683, 5.002, 7.214], [8.83, 0.324, 11.436], [5.8, 9.586, 13.59], [1.61, 7.712, 11.672], [5.403, 3.307, 6.808], [3.148, 7.397, 8.012], [1.824, 9.548, 8.337], [3.17, 6.574, 6.608], [3.683, 3.306, 8.786], [4.172, 9.455, 9.403], [5.539, 9.143, 11.996], [7.147, 0.127, 13.417], [9.686, 6.901, 14.416], [2.146, 2.79, 9.089], [5.247, 7.462, 10.222], [0.199, 6.823, 6.358], [8.494, 9.266, 6.93], [4.538, 7.1, 5.879], [6.724, 8.22, 5.358], [1.424, 2.069, 7.948], [1.304, 3.96, 10.042], [7.877, 6.436, 6.992], [0.592, 8.653, 8.924], [4.49, 4.976, 11.103], [10.077, 9.801, 9.407], [9.057, 0.412, 9.851], [10.31, 5.89, 13.322], [5.841, 4.25, 14.062], [7.638, 0.006, 9.168], [7.862, 4.832, 11.859], [6.176, 4.036, 15.614], [3.407, 5.007, 6.859], [8.854, 4.558, 8.787], [9.294, 5.481, 12.146], [5.357, 8.448, 6.297], [0.275, 4.612, 14.199], [4.016, 9.436, 6.639], [9.044, 8.807, 13.217], [8.147, 7.855, 6.148], [7.968, 3.675, 6.528], [6.979, 1.038, 6.82], [7.304, 10.127, 7.641], [4.044, 4.484, 12.55], [5.493, 5.918, 10.201], [4.635, 5.37, 13.819], [4.506, 4.257, 7.775], [0.11, 7.644, 7.76], [5.345, 5.358, 8.688], [5.531, 2.364, 17.191], [3.329, 9.028, 8.087], [9.567, 7.525, 5.38], [6.842, 2.643, 7.156], [8.018, 3.401, 11.093], [3.302, 10.035, 11.641], [3.191, 7.545, 11.479], [8.663, 10.359, 12.957], [7.242, 4.628, 13.363], [9.587, 5.797, 17.138], [6.961, 5.715, 10.882], [1.647, 3.167, 11.41], [1.102, 6.489, 12.595], [9.705, 0.773, 13.833], [10.287, 3.561, 25.64], [3.074, 9.362, 19.987], [3.45, 2.537, 21.52], [10.286, 10.251, 24.114], [5.036, 9.133, 23.827], [10.298, 5.329, 21.924], [5.018, 6.423, 21.552], [5.035, 6.411, 23.628], [5.036, 3.881, 23.818], [6.784, 3.562, 25.637], [1.551, 0.22, 20.042], [8.536, 9.136, 23.822], [5.089, 1.212, 21.487], [6.786, 5.0, 24.108], [10.288, 6.367, 25.58], [10.284, 1.118, 25.591], [6.804, 10.496, 21.943], [1.535, 9.131, 23.823], [8.65, 8.101, 19.892], [3.221, 5.265, 21.993], [1.535, 7.659, 25.211], [3.27, 0.032, 21.971], [3.118, 4.069, 20.245], [8.537, 3.886, 23.825], [10.265, 7.836, 21.774], [10.41, 3.809, 18.22], [6.807, 5.256, 21.948], [6.929, 9.329, 19.981], [5.044, 1.16, 23.63], [8.536, 6.414, 23.625], [3.283, 8.807, 25.642], [6.718, 2.571, 21.714], [1.344, 8.11, 19.881], [4.999, 10.205, 20.025], [6.885, 4.0, 20.184], [1.536, 2.412, 25.216], [8.544, 6.724, 21.452], [5.035, 7.66, 25.214], [3.605, 3.039, 18.434], [8.54, 2.818, 19.941], [10.288, 4.998, 24.108], [3.286, 6.365, 25.583], [1.54, 6.408, 23.625], [10.284, 8.809, 25.638], [3.286, 10.246, 24.113], [10.23, 9.392, 20.205], [6.785, 6.368, 25.582], [6.786, 8.81, 25.64], [8.537, 1.166, 23.63], [1.544, 1.479, 21.59], [1.538, 3.879, 23.822], [9.195, 8.798, 15.659], [3.287, 3.559, 25.639], [3.287, 4.997, 24.109], [8.535, 7.664, 25.21], [5.037, 2.414, 25.212], [3.288, 1.117, 25.583], [8.494, 1.476, 21.533], [1.532, 1.159, 23.633], [6.701, 4.308, 17.934], [6.537, 7.699, 21.172], [6.786, 10.252, 24.115], [10.221, 4.022, 20.28], [6.766, 9.159, 18.017], [1.544, 5.369, 19.972], [8.536, 2.413, 25.217], [3.482, 7.69, 21.143], [10.245, 2.588, 21.798], [6.79, 1.119, 25.591], [10.269, 0.072, 21.931], [8.515, 5.33, 20.016], [1.48, 6.737, 21.464], [0.791, 2.42, 14.905], [8.458, 0.179, 19.95], [4.657, 0.067, 14.1], [1.323, 9.072, 12.531], [4.979, 5.074, 20.027], [9.296, 8.241, 14.445], [6.172, 3.6, 16.94], [1.389, 1.579, 17.795], [4.816, 10.114, 16.493], [2.534, 3.977, 12.525], [4.865, 2.562, 18.436], [1.936, 0.688, 13.273], [9.842, 4.498, 17.199], [0.41, 2.539, 12.255], [0.037, 3.592, 15.048], [5.06, 3.196, 13.04], [3.016, 9.34, 18.033], [8.468, 0.354, 17.006], [5.538, 2.33, 19.593], [6.158, 8.495, 14.732], [1.451, 2.845, 20.038], [10.362, 9.884, 18.194], [0.787, 7.745, 17.268], [2.246, 10.096, 12.462], [5.103, 1.313, 11.035], [7.313, 6.894, 16.618], [2.539, 2.029, 10.628]]}, "structure_after_r2SCAN": {"cell_angstrom": [10.5, 10.5, 31.0], "elements": "O O O O O O Si Si O Si Si O Si Si O O O Si O O O O O Si O Si O O O O O O Si O O Si Si Si O Si O O O O Si O O O Si O O Si Si Si O Si O O O Si O Si O O O Si O O O Si O O O Hf O Hf O O Hf O O O O O Hf Hf O O O O O O Hf O Hf O O O O Hf O O O O O O Hf Hf Hf Hf O O Hf O O O Hf Hf O O O Hf O O O Hf Hf Hf O Hf O O O Hf Hf O O Hf O O O O O Hf O O O O O B B Ba Ba O B O B O B O O Ba O O O O Ba B Ba Ba O", "tags": "010010110101110000001111100001100101110110010101000011100010001111111111211221122212122212112112111122211112121122222122212122222121121112112111111111111111111111111111111", "positions_angstrom": [[6.141, 8.973, 7.654], [9.307, 3.608, 15.651], [9.391, 1.949, 9.414], [10.166, 5.298, 6.608], [0.914, 7.756, 10.218], [6.963, 2.756, 8.766], [8.374, 3.202, 9.514], [0.494, 1.513, 13.427], [1.742, 6.793, 5.836], [4.31, 8.684, 10.916], [8.683, 5.002, 7.214], [8.753, 0.375, 11.402], [5.613, 9.873, 13.494], [1.64, 7.688, 11.643], [5.403, 3.307, 6.808], [3.148, 7.397, 8.012], [1.824, 9.548, 8.337], [3.17, 6.574, 6.608], [3.683, 3.306, 8.786], [4.172, 9.455, 9.403], [5.493, 9.291, 11.944], [7.124, 0.147, 13.458], [9.868, 7.075, 14.319], [2.085, 2.829, 8.96], [5.298, 7.504, 10.248], [0.199, 6.823, 6.358], [8.494, 9.266, 6.93], [4.538, 7.1, 5.879], [6.724, 8.22, 5.358], [1.397, 2.198, 7.761], [1.26, 3.98, 9.962], [7.877, 6.436, 6.992], [0.592, 8.653, 8.924], [4.288, 5.113, 11.023], [10.077, 9.801, 9.407], [9.054, 0.417, 9.832], [10.336, 5.952, 13.259], [5.737, 4.08, 13.935], [7.638, 0.006, 9.168], [7.811, 4.801, 11.896], [5.876, 3.58, 15.446], [3.407, 5.007, 6.859], [8.854, 4.558, 8.787], [9.197, 5.558, 12.19], [5.357, 8.448, 6.297], [0.312, 4.7, 14.156], [4.016, 9.436, 6.639], [8.838, 8.708, 12.965], [8.147, 7.855, 6.148], [7.968, 3.675, 6.528], [6.979, 1.038, 6.82], [7.304, 10.127, 7.641], [3.944, 4.46, 12.425], [5.431, 5.943, 10.198], [4.536, 5.232, 13.774], [4.506, 4.257, 7.775], [0.11, 7.644, 7.76], [5.345, 5.358, 8.688], [4.193, 2.646, 16.843], [3.329, 9.028, 8.087], [9.567, 7.525, 5.38], [6.842, 2.643, 7.156], [8.06, 3.405, 11.098], [3.208, 10.048, 11.584], [3.226, 7.572, 11.492], [8.577, 10.299, 12.873], [7.183, 4.512, 13.383], [8.611, 5.822, 16.492], [6.841, 5.632, 10.946], [1.556, 3.109, 11.292], [1.149, 6.402, 12.464], [9.679, 0.624, 13.766], [8.92, 3.902, 25.251], [1.766, 9.705, 19.654], [2.089, 2.871, 21.151], [8.919, 10.592, 23.725], [3.669, 9.474, 23.438], [8.94, 5.639, 21.515], [3.666, 6.751, 21.165], [3.668, 6.752, 23.239], [3.67, 4.222, 23.429], [5.417, 3.902, 25.248], [0.195, 0.516, 19.674], [7.169, 9.477, 23.432], [3.731, 1.574, 21.111], [5.419, 5.34, 23.719], [8.921, 6.708, 25.19], [8.917, 1.458, 25.202], [5.457, 10.832, 21.565], [0.168, 9.472, 23.434], [7.274, 8.385, 19.457], [1.841, 5.593, 21.593], [0.168, 8.0, 24.822], [1.907, 0.363, 21.59], [1.763, 4.377, 19.848], [7.17, 4.227, 23.436], [8.891, 8.133, 21.356], [8.995, 3.892, 17.863], [5.466, 5.584, 21.559], [5.582, 9.679, 19.614], [3.677, 1.501, 23.241], [7.169, 6.754, 23.236], [1.916, 9.148, 25.253], [5.344, 2.894, 21.343], [0.059, 8.43, 19.56], [3.668, 10.576, 19.672], [5.515, 4.312, 19.817], [0.169, 2.753, 24.827], [7.175, 7.032, 21.042], [3.668, 8.001, 24.825], [2.221, 3.411, 17.987], [7.162, 3.14, 19.616], [8.921, 5.338, 23.719], [1.92, 6.705, 25.194], [0.173, 6.749, 23.236], [8.917, 9.149, 25.249], [1.919, 10.586, 23.724], [8.884, 9.673, 19.796], [5.418, 6.708, 25.193], [5.419, 9.15, 25.251], [7.17, 1.507, 23.241], [0.178, 1.795, 21.206], [0.171, 4.22, 23.432], [8.531, 8.706, 15.356], [1.92, 3.899, 25.25], [1.92, 5.338, 23.72], [7.168, 8.004, 24.821], [3.67, 2.754, 24.823], [1.922, 1.457, 25.194], [7.144, 1.776, 21.156], [0.165, 1.5, 23.244], [5.475, 4.517, 17.6], [5.182, 8.023, 20.779], [5.419, 10.592, 23.726], [8.854, 4.301, 19.88], [5.395, 9.49, 17.673], [0.196, 5.701, 19.52], [7.169, 2.754, 24.828], [2.168, 8.024, 20.781], [8.888, 2.907, 21.418], [5.423, 1.46, 25.202], [8.917, 0.389, 21.554], [7.154, 5.67, 19.569], [0.125, 7.028, 21.071], [0.628, 2.453, 14.757], [7.145, 0.479, 19.578], [4.636, 0.586, 13.782], [1.308, 9.009, 12.557], [3.618, 5.414, 19.642], [9.006, 8.183, 14.234], [5.194, 3.625, 16.662], [0.068, 1.726, 17.42], [3.621, 10.374, 15.977], [2.47, 3.851, 12.43], [3.474, 2.931, 18.032], [1.849, 0.666, 13.248], [8.901, 4.552, 16.702], [0.308, 2.482, 12.14], [-0.122, 3.637, 14.842], [5.038, 3.206, 12.717], [1.788, 9.681, 17.69], [7.263, 0.275, 16.354], [4.108, 2.725, 19.225], [5.588, 8.849, 14.736], [0.11, 3.164, 19.678], [9.07, 10.004, 17.817], [-0.117, 7.83, 17.039], [2.17, 10.081, 12.416], [4.942, 1.365, 10.782], [6.434, 7.109, 16.756], [2.376, 1.955, 10.464]]}, "run_times": ["melt and quench of 2 cells with the learned potential PET-MAD, 64 runs (171 atoms): 2,115 to 7,243 s each on 4 vCPUs (AMD EPYC, Intel Xeon).", "r²SCAN relaxation, 126 runs (171 atoms): 145 to 894 s each on 16 vCPUs (AMD EPYC, Intel Xeon).", "HSE06 single point, 4 runs (171 atoms): 556 to 896 s each on 16 vCPUs (AMD EPYC, Intel Xeon)."]}